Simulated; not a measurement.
{"series": "Guests making the same hops into vacancies of amorphous Ti₄₇N₃₃O₂₀, in which only the guest changes", "guest": "Re", "host": "amorphous Ti₄₇N₃₃O₂₀", "what": "One Re atom on a site of Ti, hopping into a vacancy of that site's element beside it. A real glass needn't diffuse by vacancies, which can close up, above all when it's warm.", "method": "Plane-wave PAW DFT in our DFT code, in neutral cells at the host's own lattice, with a Gaussian smearing of 0.1 eV and no vibrational terms. r²SCAN relaxed the atoms to about 0.025 eV/Å, and ran climbing-image elastic bands to 0.06, at the one k-point (¼, ¼, ¼) and without the program's default test that a top has only one unstable direction. Its energies are single points with a search for lower electronic states, on a shifted 2×2×2 mesh, with a smooth cutoff centred on 540 eV, and are extrapolated to no smearing. PBEsol and RPBE have the same structures, scaled to the host's volume in that functional, with no relaxation or search of their own, so a very low barrier can come out negative. They start from r²SCAN's state, or for a foreign guest from V to Ni afresh, with a moment on it.", "search": "The learned potential PET-MAD-S 1.6 tried 24 random vacancies, each with up to three of its nearest like atoms. 20 stayed open at both ends of a hop with a barrier, and each took its easiest such hop. r²SCAN ran 12 of them for the host's own atom, and these are among those that it confirmed. So they aren't a fair sample of all its sites, and probably favour that atom over a guest. A guest starts from that atom's band. The potential also relaxed three bowed paths for it, and r²SCAN ran the lowest that went another way, if that was about as low. Other neighbours' hops, and the vacancy's way back round the guest, weren't tried.", "definitions": "The substitution energy is that of exchanging a host atom for the guest, with both elements as reservoirs. It and the binding count from any lower state to which the host relaxed once its atom was put back (host_settled_by_eV). A vacancy's formation energy is against its own element too. The binding is positive where the guest makes the vacancy cheaper to form. The barrier is the path's top over its start. The activation over the host's own atom is the guest's barrier, less that atom's on the same hop and less the binding. An element's reference is its crystal, relaxed in each functional: hexagonal close-packed Re; hexagonal close-packed Ti. A rate is (kT/h) exp(−barrier/kT), with that prefactor assumed, for a guest that is already at the start. It ignores the hop back, and so is no rate of diffusion. Neighbours lie within 0.45 Å of the sum of the two covalent radii. Charges and volumes are Bader's, and are null where the program warned of unstable basins at or beside the guest, and for Be, whose charges proved erratic. Moments are Hirshfeld's, and in a host that is otherwise no magnet a small one on the cell alone may be an artefact. atoms_near lists those within 3.6 Å of the guest, by their x, y and z from it in Å. band is at the one k-point, and gives each image's distance of the guest from its start in Å, and its energy in eV. Of the other bands, an unfinished one was usually stopped as too high, so its top is no saddle, and one to no well ends under 0.05 eV below its top. band's_warnings are the program's own codes. estimated_change_at_a_relaxed_volume_eV comes from the pressures and the bulk modulus, and isn't included in any value.", "lab_check": "This sort of host hasn't been checked. In metallic glasses, changes between guests in the main method's mean activation over the host's own atom missed those in measured activation energies of diffusion by 105% of their size.", "known_errors": "Sites differ, and one guest's barriers in one host scatter by a median 60% of their mean. A missed path leaves a barrier too high. Twice as many bowed paths from another seed moved 48 barriers by a mean of 0.000 eV (0.0% of their mean size). Going from the one k-point to the mesh moved 1309 barriers of voids and vacancies by a mean of 0.05 eV (5% of their mean size), and a 3×3×3 mesh then moved 16 voids' barriers by a mean of 0.02 eV (1% of their mean size). VASP's r²SCAN, on the same structures, differed from 23 barriers by a mean of 0.005 eV (0.5% of their mean size). The test of a top's order left 13 voids' barriers unchanged, 12 of them in metallic glasses. Three more, in trial cells of nitrides, gave no comparison, as the repeat found a lower start. No larger cell was tried.", "the_host": {"cells": "3 periodic cells with no surface, chosen from four or five for a low energy and no strong Bragg peak, though so small a cell can be partly ordered or demixed. Learned potentials quenched them from the melt (NEP89, under 1 GPa, at about 400 K/ps; PET-MAD-S 1.6 at about 700 K/ps), with springs to keep hot anions from pairing. The learned PET-MAD-S 1.6 annealed each briefly and kept whichever of 400 or more local disturbances, swaps of unlike atoms among them, lowered it, and r²SCAN relaxed it to about zero stress. Such a glass can still settle further, and a deposited film can be more porous, less pure or crystalline.", "atoms_in_a_cell": {"N": 40, "O": 24, "Ti": 56}, "in_r²SCAN_without_spin": {"density_g_cm3": 4.66, "one_cell's_rough_bulk_modulus_GPa": 180, "states_at_the_Fermi_level_per_eV_and_atom": 0.39, "mean_Bader_charges_e": {"N": -1.72, "O": -1.32, "Ti": 1.79}}}, "over_the_hops": {"on_Ti_sites": {"substitution_energy_eV": {"count": 4, "mean": {"r²SCAN": 3.79, "PBEsol": 3.62, "RPBE": 3.51}, "r²SCAN's_range": [3.66], "r²SCAN's_standard_error": 0.08, "methods'_agreement_beyond_0.05_eV": {"on_each_member's_sign": {"agree": 4, "disagree": 0}, "on_each_pair's_order": {"agree": 4, "disagree": 0, "too_close_to_tell": 2}}}, "binding_to_the_vacancy_eV": {"count": 4, "mean": {"PBEsol": -0.04, "RPBE": -0.03}, "r²SCAN's_range": [-0.22, 0.26], "r²SCAN's_standard_error": 0.12, "methods'_agreement_beyond_0.05_eV": {"on_each_member's_sign": {"agree": 3, "disagree": 1}, "on_each_pair's_order": {"agree": 5, "disagree": 0, "too_close_to_tell": 1}}}, "barrier_eV": {"count": 4, "mean": {"RPBE": 1.79}, "r²SCAN's_range": [0.19], "r²SCAN's_standard_error": 0.58, "methods'_agreement_beyond_0.05_eV": {"on_each_member's_sign": {"agree": 4, "disagree": 0}, "on_each_pair's_order": {"agree": 6, "disagree": 0}}}, "activation_over_the_host's_own_atom_eV": {"count": 4, "mean": {"PBEsol": 0.8, "RPBE": 0.87}, "r²SCAN's_range": [-0.47], "r²SCAN's_standard_error": 0.5, "methods'_agreement_beyond_0.05_eV": {"on_each_member's_sign": {"agree": 4, "disagree": 0}, "on_each_pair's_order": {"agree": 6, "disagree": 0}}}}}, "hops": [{"hop": 1, "cell": 1, "between_sites_of": "Ti", "doubts": ["Some of these results are doubtful; see the notes after them."], "barrier_eV": {"PBEsol": 3.01, "RPBE": 2.93}, "end_over_start_eV": {"r²SCAN": 1.93, "PBEsol": 2.36, "RPBE": 2.04}, "substitution_energy_eV": {"r²SCAN": 3.66, "PBEsol": 3.6, "RPBE": 3.39}, "binding_to_the_vacancy_eV": {"r²SCAN": -0.13, "PBEsol": -0.07, "RPBE": -0.13}, "activation_over_the_host's_own_atom_eV": {"PBEsol": 1.72, "RPBE": 1.91}, "barrier_of_the_host's_own_atom_eV": {"r²SCAN": 1.15, "PBEsol": 1.36, "RPBE": 1.15}, "vacancy's_formation_energy_with_no_guest_eV": {"r²SCAN": 2.46, "PBEsol": 2.42, "RPBE": 1.74}, "log10_of_the_hop's_rate_per_s": {"100 °C": {"r²SCAN": -26.9, "PBEsol": -27.7, "RPBE": -26.7, "spread": 1.0}, "400 °C": {"r²SCAN": -8.9, "PBEsol": -9.4, "RPBE": -8.8, "spread": 0.6}}, "in_r²SCAN": {"with_no_vacancy": {"distance_from_the_site_Å": 0.4, "neighbours": {"N": {"count": 3, "shortest_Å": 1.97, "mean_Å": 2.06}, "O": {"count": 2, "shortest_Å": 2.24, "mean_Å": 2.32}, "Ti": {"count": 8, "shortest_Å": 2.48, "mean_Å": 2.91}}, "charge_e": 0.71, "volume_Å³": 15.9, "moment_μB": 0.0, "cell's_moment_μB": 0.8}, "at_the_start": {"neighbours": {"N": {"count": 3, "shortest_Å": 1.98, "mean_Å": 2.04}, "O": {"count": 2, "shortest_Å": 2.21, "mean_Å": 2.31}, "Ti": {"count": 7, "shortest_Å": 2.49, "mean_Å": 2.85}}, "volume_Å³": 15.8, "moment_μB": 0.0, "cell's_moment_μB": 0.4}, "at_the_top": {"neighbours": {"N": {"count": 1, "shortest_Å": 1.9, "mean_Å": 1.9}, "O": {"count": 3, "shortest_Å": 1.97, "mean_Å": 2.01}, "Ti": {"count": 5, "shortest_Å": 2.61, "mean_Å": 3.11}}, "charge_e": 1.46, "volume_Å³": 17.3, "moment_μB": 1.2, "cell's_moment_μB": 0.3, "moment's_size_in_each_method_μB": {"r²SCAN": 1.2, "PBEsol": 0.0, "RPBE": 0.7}}, "moving_most_across_the_top": "the guest", "at_the_end": {"neighbours": {"N": {"count": 1, "shortest_Å": 1.86, "mean_Å": 1.86}, "O": {"count": 3, "shortest_Å": 2.02, "mean_Å": 2.19}, "Ti": {"count": 6, "shortest_Å": 2.4, "mean_Å": 2.98}}, "charge_e": 0.76, "volume_Å³": 17.2, "moment_μB": 0.5, "cell's_moment_μB": 1.4, "moment's_size_in_each_method_μB": {"r²SCAN": 0.5, "PBEsol": 0.0, "RPBE": 0.0}}, "jump_Å": 3.12, "neighbours_left_behind": 9, "other_atoms_that_moved_over_1_Å": [], "band": [[0.0, 0.0], [0.3, 0.69], [1.0, 2.75], [1.4, 2.82], [1.6, 3.02], [2.0, 2.64], [2.7, 2.3], [3.1]], "other_bands'_tops_eV": ["3.17"], "moved_with_spin": false, "rise_in_the_cell's_pressure_from_start_to_top_GPa": 0.29, "estimated_change_at_a_relaxed_volume_eV": {"barrier": -0.01}}, "notes_on_the_results": {"doubts": ["The guest's searched moment is over 1 μB from its moment under the settings in which the atoms were moved."]}}, {"hop": 2, "cell": 1, "between_sites_of": "Ti", "barrier_eV": {"PBEsol": 2.1, "RPBE": 2.12}, "end_over_start_eV": {"r²SCAN": -0.61, "PBEsol": -0.73, "RPBE": -0.51}, "substitution_energy_eV": {"r²SCAN": 3.79, "PBEsol": 3.63, "RPBE": 3.56}, "binding_to_the_vacancy_eV": {"r²SCAN": 0.26, "PBEsol": 0.27, "RPBE": 0.25}, "activation_over_the_host's_own_atom_eV": {"PBEsol": 1.02, "RPBE": 1.12}, "barrier_of_the_host's_own_atom_eV": {"r²SCAN": 0.71, "PBEsol": 0.8, "RPBE": 0.75}, "vacancy's_formation_energy_with_no_guest_eV": {"r²SCAN": 2.74, "PBEsol": 3.13, "RPBE": 2.19}, "log10_of_the_hop's_rate_per_s": {"100 °C": {"r²SCAN": -16.6, "PBEsol": -15.5, "RPBE": -15.7, "spread": 1.1}, "400 °C": {"r²SCAN": -3.2, "PBEsol": -2.6, "RPBE": -2.7, "spread": 0.6}}, "in_r²SCAN": {"with_no_vacancy": {"distance_from_the_site_Å": 0.4, "neighbours": {"N": {"count": 6, "shortest_Å": 2.14, "mean_Å": 2.22}, "Ti": {"count": 10, "shortest_Å": 2.48, "mean_Å": 2.96}}, "charge_e": 1.05, "volume_Å³": 13.4, "moment_μB": 0.0, "cell's_moment_μB": 1.7}, "at_the_start": {"neighbours": {"N": {"count": 5, "shortest_Å": 2.04, "mean_Å": 2.13}, "Ti": {"count": 8, "shortest_Å": 2.56, "mean_Å": 2.96}}, "charge_e": 1.19, "volume_Å³": 14.1, "moment_μB": 0.0, "cell's_moment_μB": 1.1, "atoms_near": "N -1.63 -0.04 -1.22; N 1.84 -0.04 -0.94; N 0.04 -2.05 -0.57; N 0.04 2.16 0.38; N -1.40 -0.25 1.69; Ti -1.33 1.87 -1.15; Ti 1.54 1.95 -1.07; Ti -2.03 -1.80 -0.56; Ti 0.34 -0.19 2.80; N 2.09 0.04 1.98; Ti -1.42 1.77 1.85; Ti 2.08 -2.11 -0.74; N 0.37 -2.26 2.43; Ti 3.33 0.03 0.38; O -0.08 2.33 -2.48; O -3.09 1.57 0.36; Ti 1.61 2.48 1.87"}, "at_the_top": {"neighbours": {"N": {"count": 4, "shortest_Å": 2.0, "mean_Å": 2.06}, "O": {"count": 1, "shortest_Å": 2.16, "mean_Å": 2.16}, "Ti": {"count": 7, "shortest_Å": 2.52, "mean_Å": 3.02}}, "charge_e": 1.56, "volume_Å³": 13.6, "moment_μB": 0.0, "cell's_moment_μB": 0.9, "atoms_near": "N 1.93 -0.34 -0.40; N -1.82 -0.15 -0.88; N -0.17 1.89 0.86; N -0.03 -2.14 -0.07; O 0.24 1.39 -1.63; Ti -1.47 1.85 -0.88; Ti 1.53 2.28 -0.30; N -1.52 -0.41 2.26; Ti -2.08 -1.88 -0.01; Ti 2.02 -2.33 -0.21; N 1.95 -0.13 2.52; Ti -1.56 1.62 2.37; Ti 0.20 -0.36 3.32; Ti 3.25 -0.14 0.92; N 0.31 -1.90 -3.03"}, "moving_most_across_the_top": "the guest", "at_the_end": {"neighbours": {"N": {"count": 4, "shortest_Å": 1.96, "mean_Å": 2.01}, "O": {"count": 1, "shortest_Å": 2.21, "mean_Å": 2.21}, "Ti": {"count": 6, "shortest_Å": 2.69, "mean_Å": 2.82}}, "charge_e": 1.37, "volume_Å³": 14.5, "moment_μB": 0.0, "cell's_moment_μB": 0.4}, "jump_Å": 1.86, "neighbours_left_behind": 6, "other_atoms_that_moved_over_1_Å": [], "band": [[0.0, 0.0], [0.1, 0.2], [0.1], [0.6, 2.11], [0.9, 1.76], [1.3, 1.25], [1.8, -0.23], [1.8, -0.55], [1.9, -0.63]], "moved_with_spin": false, "rise_in_the_cell's_pressure_from_start_to_top_GPa": -0.25, "estimated_change_at_a_relaxed_volume_eV": {"barrier": 0.0}}}, {"hop": 3, "cell": 2, "between_sites_of": "Ti", "barrier_eV": {"r²SCAN": 0.19, "PBEsol": 0.2, "RPBE": 0.3}, "end_over_start_eV": {"r²SCAN": -0.78, "PBEsol": -0.5, "RPBE": -0.57}, "substitution_energy_eV": {"r²SCAN": 3.69, "PBEsol": 3.45, "RPBE": 3.39}, "binding_to_the_vacancy_eV": {"r²SCAN": -0.22, "PBEsol": -0.24, "RPBE": -0.23}, "activation_over_the_host's_own_atom_eV": {"r²SCAN": -0.47, "PBEsol": -0.47, "RPBE": -0.31}, "barrier_of_the_host's_own_atom_eV": {"r²SCAN": 0.88, "PBEsol": 0.92, "RPBE": 0.84}, "vacancy's_formation_energy_with_no_guest_eV": {"r²SCAN": 2.26, "PBEsol": 2.71, "RPBE": 1.71}, "log10_of_the_hop's_rate_per_s": {"100 °C": {"r²SCAN": 10.3, "PBEsol": 10.1, "RPBE": 8.9, "spread": 1.4}, "400 °C": {"r²SCAN": 11.7, "PBEsol": 11.6, "RPBE": 10.9, "spread": 0.8}}, "in_r²SCAN": {"with_no_vacancy": {"distance_from_the_site_Å": 0.1, "neighbours": {"N": {"count": 5, "shortest_Å": 2.0, "mean_Å": 2.17}, "O": {"count": 1, "shortest_Å": 2.09, "mean_Å": 2.09}, "Ti": {"count": 10, "shortest_Å": 2.71, "mean_Å": 2.99}}, "charge_e": 1.17, "volume_Å³": 14.4, "moment_μB": 0.0}, "at_the_start": {"neighbours": {"N": {"count": 4, "shortest_Å": 1.96, "mean_Å": 2.09}, "O": {"count": 1, "shortest_Å": 2.14, "mean_Å": 2.14}, "Ti": {"count": 9, "shortest_Å": 2.76, "mean_Å": 3.05}}, "charge_e": 1.08, "volume_Å³": 15.6, "moment_μB": 0.0}, "at_the_top": {"neighbours": {"N": {"count": 5, "shortest_Å": 2.04, "mean_Å": 2.19}, "Ti": {"count": 7, "shortest_Å": 2.61, "mean_Å": 2.94}}, "charge_e": 0.81, "volume_Å³": 16.5, "moment_μB": 0.3, "cell's_moment_μB": 0.2, "moment's_size_in_each_method_μB": {"r²SCAN": 0.3, "PBEsol": 0.0, "RPBE": 0.0}}, "moving_most_across_the_top": "the guest", "at_the_end": {"neighbours": {"N": {"count": 4, "shortest_Å": 1.97, "mean_Å": 2.06}, "Ti": {"count": 7, "shortest_Å": 2.71, "mean_Å": 2.85}}, "charge_e": 0.66, "volume_Å³": 17.5, "moment_μB": 0.0}, "jump_Å": 1.6, "neighbours_left_behind": 7, "other_atoms_that_moved_over_1_Å": [], "band": [[0.0, 0.0], [0.0, -0.03], [0.3, 0.05], [0.9, 0.12], [1.1, 0.22], [1.6, -0.35], [1.6, -0.74]], "band's_warnings": ["neb_end_point"], "moved_with_spin": false, "rise_in_the_cell's_pressure_from_start_to_top_GPa": -0.64, "estimated_change_at_a_relaxed_volume_eV": {"barrier": 0.0}}}, {"hop": 4, "cell": 3, "between_sites_of": "Ti", "barrier_eV": {"PBEsol": 1.93, "RPBE": 1.8}, "end_over_start_eV": {"r²SCAN": 1.59, "PBEsol": 1.61, "RPBE": 1.72}, "substitution_energy_eV": {"PBEsol": 3.81, "RPBE": 3.71}, "binding_to_the_vacancy_eV": {"PBEsol": -0.12, "RPBE": 0.0}, "activation_over_the_host's_own_atom_eV": {"PBEsol": 0.95, "RPBE": 0.76}, "barrier_of_the_host's_own_atom_eV": {"r²SCAN": 0.94, "PBEsol": 1.1, "RPBE": 1.04}, "vacancy's_formation_energy_with_no_guest_eV": {"r²SCAN": 1.98, "PBEsol": 2.32, "RPBE": 1.37}, "log10_of_the_hop's_rate_per_s": {"100 °C": {"r²SCAN": -13.0, "PBEsol": -13.2, "RPBE": -11.5, "spread": 1.7}, "400 °C": {"r²SCAN": -1.2, "PBEsol": -1.3, "RPBE": -0.4, "spread": 0.9}}, "in_r²SCAN": {"with_no_vacancy": {"distance_from_the_site_Å": 0.3, "neighbours": {"N": {"count": 6, "shortest_Å": 2.02}, "Ti": {"count": 10, "shortest_Å": 2.54, "mean_Å": 2.93}}, "charge_e": 1.14, "volume_Å³": 12.9, "moment_μB": 0.0, "cell's_moment_μB": 0.8}, "at_the_start": {"neighbours": {"N": {"count": 4, "shortest_Å": 1.94, "mean_Å": 2.04}, "Ti": {"count": 7, "shortest_Å": 2.62, "mean_Å": 2.8}}, "charge_e": 0.95, "volume_Å³": 15.7, "moment_μB": 0.0, "cell's_moment_μB": 1.7}, "at_the_top": {"neighbours": {"N": {"count": 3, "shortest_Å": 1.88, "mean_Å": 1.97}, "O": {"count": 1, "shortest_Å": 2.15, "mean_Å": 2.15}, "Ti": {"count": 7, "shortest_Å": 2.54, "mean_Å": 3.08}}, "charge_e": 1.4, "volume_Å³": 15.3, "moment_μB": 0.1, "cell's_moment_μB": 0.4}, "moving_most_across_the_top": "the guest", "at_the_end": {"neighbours": {"N": {"count": 3, "mean_Å": 2.02}, "O": {"count": 3, "shortest_Å": 2.15, "mean_Å": 2.19}, "Ti": {"count": 5, "shortest_Å": 2.69, "mean_Å": 2.92}}, "charge_e": 1.72, "volume_Å³": 13.1, "moment_μB": 0.8, "cell's_moment_μB": 0.3, "moment's_size_in_each_method_μB": {"r²SCAN": 0.8, "PBEsol": 0.0, "RPBE": 0.5}}, "jump_Å": 1.49, "neighbours_left_behind": 5, "other_atoms_that_moved_over_1_Å": [], "band": [[0.0, 0.0], [0.0, 0.07], [0.1, 0.38], [0.5, 1.56], [0.9, 1.93], [1.1, 1.89], [1.4, 1.77], [1.5, 1.71], [1.5, 1.7]], "moved_with_spin": false, "rise_in_the_cell's_pressure_from_start_to_top_GPa": 0.48, "estimated_change_at_a_relaxed_volume_eV": {"barrier": -0.01}}}], "run_times": ["r²SCAN relaxations and elastic bands in our DFT code, for a hop into a vacancy, 4 runs (119 atoms): 23 to 35 s each on one H200.", "searches for lower electronic states, and single points in r²SCAN, PBEsol and RPBE, in our DFT code, 7 runs (119 to 120 atoms): 40 to 218 s each on one H200.", "a search for paths on the learned potential PET-MAD-S 1.6, 4 runs (119 atoms): 525 to 621 s each on 4 vCPUs (Intel Xeon).", "r²SCAN relaxations and elastic bands in our DFT code, for a hop into a vacancy, 4 runs (119 atoms): 40 to 75 s each on one H100.", "searches for lower electronic states, and single points in r²SCAN, PBEsol and RPBE, in our DFT code, 8 runs (119 to 120 atoms): 37 to 232 s each on one H100.", "r²SCAN relaxations in our DFT code, of a guest on the host's site, 4 runs (120 atoms): 126 to 171 s each on 8 vCPUs (AMD EPYC 9755).", "r²SCAN relaxation of an element's crystal in our DFT code, 2 runs (2 atoms): 15 to 48 s each on 8 vCPUs (AMD EPYC, Intel Xeon).", "PBEsol relaxation of an element's crystal in our DFT code, 2 runs (2 atoms): 11 to 12 s each on 8 vCPUs (AMD EPYC, AMD EPYC 9755).", "RPBE relaxation of an element's crystal in our DFT code, 2 runs (2 atoms): 12 to 35 s each on 8 vCPUs (AMD EPYC, Intel Xeon)."]}